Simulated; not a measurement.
{"formula": "TlFe2S2", "space_group": "Cmcm", "property": "magnetocrystalline anisotropy and orbital moments", "method": {"name": "r²SCAN with spin–orbit coupling, by second variation with a local stand-in for r²SCAN's exchange–correlation kernel in the spins' response", "program": "dft", "known_error": "On insulators with first-row d³ or high-spin d⁵ ions in our tests, it missed the measured anisotropy by up to 0.35 meV per magnetic atom."}, "notes": ["With so heavy an element, second variation can be a third off a self-consistent result.", "The finest k-mesh has 400 points, with 212 empty bands and a smearing of 0.05 eV.", "An element's sites are numbered as they come in the structure.", "The remaining notes are on the crystal's structure and ground state.", "In square sheets of Fe in tetrahedra, r²SCAN gives moments that are too large, and often a gap. Real crystals with such sheets are mostly metals, with smaller moments or, as in FeSe and LiFeAs, no magnetic order.", "r²SCAN can choose the wrong magnetic order, or give one to a crystal that really has none.", "r²SCAN puts the magnetic metals Cr, Fe and Co too low in energy beside many of their compounds, so this crystal's energy above the hull may be too high."], "caution": "Some of these results are doubtful; see the notes after them.", "structure": {"cell": {"a": 5.352, "b": 13.773, "c": 5.327}, "sites": [["Tl", "4c", 0, 0.2444, 0.25], ["Fe", "8e", 0.2325, 0, 0], ["S", "4c", 0, 0.5935, 0.25], ["S", "4c", 0, 0.8894, 0.25]], "relaxed_in": "r²SCAN", "starting_structure": "a calculated one from the Materials Project"}, "values": {"anisotropy_constant_MJ_per_m3": null}, "ground_state": {"method": "r²SCAN", "program": "dft", "energy_above_hull_meV_per_atom": 19, "magnetic_order": "antiferromagnetic", "kind_of_order_is_decided_in_this_method": false}, "notes_on_the_results": {"notes": ["None of the figures below is given as a value, since r²SCAN gives its sheets of Fe a gap and moments that are probably false, and with those it orders FeTe at ten times its measured temperature.", "Spin–orbit coupling is added to the collinear state by second variation. In r²SCAN the spin moments within atomic spheres are Fe ±2.94, S2 ±0.12 μB. Without spin–orbit coupling, and on a rough k-mesh, the gap is about 0.3 eV.", "The easiest direction comes out as c. Spins along [1 −0.03 0] cost 0.0251 meV per magnetic atom more, and along [0.17 1 0], the hardest, 0.3876. The barrier between the first two is K = 0.082 MJ/m³, to within about 0.002 from the k-points and their smearing. K is less than semilocal functionals usually miss by in an insulator, so which direction is easier isn't settled.", "In meV per magnetic atom, the energy along [1 −0.03 0] less that along c is made of −0.083 from spin–orbit coupling in second variation and +0.108 from the dipolar fields of every atom's moment, an anion's too (without a sample's shape). Half the change in each element's spin–orbit energy is Tl +0.059, Fe −0.131, S +0.022. That splits what two elements cause together equally between them, and would add up to the first part if second order were exact. Here the shares add up to −0.050, which is far from it, so they are at best a rough guide to which element causes the anisotropy.", "Orbital moments within atomic spheres, in second variation, with the spins along c and then along [1 −0.03 0], and positive where parallel to the atom's spin: Fe 0.051 and 0.059; S2 −0.001 and −0.003 μB.", "In the calculated order, spins are parallel out to 2.66 Å, and opposed in all of the Fe–Fe pairs at 2.86 Å and in none at 3.65 Å. The real crystal's pattern can be another.", "The remaining notes are on the crystal's structure and ground state.", "The crystal's relaxation began in space group I4/mmm with 5 atoms in the primitive cell, and didn't keep that symmetry.", "The magnetic order is undecided, since the states that were compared may fill their orbitals differently.", "Against the structure on which the magnetic orders were first compared, the lowest one's relaxation strains the crystal by up to 2.0% and shifts atoms by up to 0.16 Å."]}, "run_times": {"this_property": ["r²SCAN single point with force-theorem magnetic anisotropy, 2 runs (20 atoms, 50 k-points, spin-polarised): 71 s and 15 min (400-point k-mesh for the non-self-consistent bands) on 16 vCPUs (AMD EPYC).", "pymatgen, Ewald sums of magnetic dipoles: 1 s on 4 vCPUs (Intel Xeon).", "Together these used 4.2 vCPU-hours."]}}